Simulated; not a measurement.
{"formula": "Ti2Te3", "space_group": "R-3c", "property": "plasma frequency and Fermi velocity", "method": {"name": "r²SCAN+rVV10", "program": "The DFT code and BoltzTraP2 26.3.1", "known_error": "In our tests on 28 metals, its plasma frequencies missed the measured ones by 13% in the median and were mostly too high, most of all in the magnets Fe and FeSn, at 1.7 and 2.6 times the measured."}, "notes": ["BoltzTraP2 interpolated the bands from 627 irreducible k-points. The sums over the Fermi surface are at 300 K, without spin–orbit coupling. The plasma frequency is Drude's, unscreened. All electrons are taken to have one mean free path λ, which isn't calculated. Correlations that make electrons heavier are left out.", "These are the figures of the magnetic order that is given, and can change much with that order.", "The remaining notes are on the crystal's structure and ground state.", "r²SCAN+rVV10 can give a metal moments that are too large, or that the real one lacks, and can choose the wrong order."], "caution": "The crystal's structure or ground state is in some doubt; see the notes after the results.", "values": {"plasma_frequency_eV": 0.87, "rms_fermi_velocity_1e5_m_per_s": 1.49, "resistivity_times_mean_free_path_1e-16_ohm_m2": 104, "lowest_plasma_frequency_eV": 0.76, "highest_plasma_frequency_eV": 1.06, "resistivity_times_mean_free_path_along_best_axis_1e-16_ohm_m2": 71.9, "resistivity_times_mean_free_path_along_worst_axis_1e-16_ohm_m2": 134, "spin_polarisation_of_current_percent": 86}, "structure": {"cell": {"a": 6.868, "c": 18.949}, "sites": [["Ti", "12c", 0, 0, 0.1687], ["Te", "18e", 0.3394, 0, 0.25]], "relaxed_in": "r²SCAN+rVV10", "starting_structure": "a calculated one from the Alexandria database"}, "ground_state": {"method": "r²SCAN+rVV10", "program": "dft", "energy_above_hull_meV_per_atom": 32, "magnetic_order": "ferromagnetic"}, "notes_on_the_results": {"notes": ["The plasma frequency is 0.76 eV in the ab plane and 1.06 along c, with a root mean square of 0.87.", "The resistivity times λ is 134 × 10⁻¹⁶ Ω m² in the ab plane and 71.9 along c, with a harmonic mean of 104.", "The mean plasma frequency is 0.84 eV for the majority spin and 0.23 eV for the minority spin, which add in squares. In these sums the two spins have 0.33 and 0.00 states per eV and atom. With one relaxation time, the current's spin polarisation is 86%, in favour of the majority spin.", "The remaining notes are on the crystal's structure and ground state.", "Another structure of this formula, one built by analogy with a form of Ti₂Se₃, in space group P-31c, lies 29 meV per atom below the crystal.", "The Ti ions lie on a symmetry axis and, by a rough count from the net moment, may have their d level partly filled, and no run started from a Jahn–Teller distortion that alternates from ion to ion. So r²SCAN+rVV10 could have missed a gap that needs such a distortion, or an order of the orbitals or charges."]}, "run_times": {"this_property": ["r²SCAN+rVV10 single point with band energies, 7 runs (10 atoms, 7×7×7 k-mesh, spin-polarised): from 17 s (bands at 44 k-points) to 47 s (bands at 627 k-points) on 16 vCPUs (AMD EPYC), summing to 3.7 min.", "BoltzTraP2, band interpolation and Boltzmann transport, 4 runs (10 atoms, 15 bands): from 4 s (44 irreducible k-points) to 9 s (627 irreducible k-points) on 4 vCPUs (AMD EPYC), summing to 22 s.", "Together these used 61 vCPU-minutes."]}}